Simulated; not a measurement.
{"formula": "Ti2FeGa", "space_group": "P4/mmm", "property": "magnetic moments under pressure", "method": {"name": "r²SCAN, from cells of slightly less and more volume with the shape and atoms relaxed, at 0 K", "program": "dft", "known_error": "In our tests of r²SCAN on three strongly magnetic metals, the net moment's fall with pressure was within 12% of the measured one in two of them, but three times too small in YFe₂, and in 29 crystals whose d ln m/d ln V was 1 or more, another meta-GGA found no magnetic order in half, and typically differed by a factor of two in the rest."}, "notes": ["The remaining notes are on the crystal's structure and ground state.", "r²SCAN puts the magnetic metals Cr, Fe and Co too low in energy beside many of their compounds, so one that has been made can seem unstable, most of all where that element is among its competing phases.", "r²SCAN can give a metal moments that are too large, or that the real one lacks, and can choose the wrong order."], "values": {"log_moment_slope_with_log_volume": 2.24, "hydrostatic_bulk_modulus_GPa": 130}, "structure": {"cell": {"a": 3.1, "c": 6.088}, "sites": [["Ti", "2g", 0, 0, 0.2306], ["Fe", "1c", 0.5, 0.5, 0], ["Ga", "1d", 0.5, 0.5, 0.5]], "relaxed_in": "r²SCAN", "starting_structure": "a calculated one from the Alexandria database"}, "ground_state": {"method": "r²SCAN", "program": "dft", "energy_above_hull_meV_per_atom": 31, "magnetic_order": "antiferromagnetic"}, "notes_on_the_results": {"notes": ["With 2% less and more volume (steps of 0.02 in ln V), and the shape and atoms relaxed, in the same magnetic order, the pressure changes by +2.73 and −2.48 GPa, which is a bulk modulus of 130 GPa. Each 1% of volume changes a by 0.32% and c by 0.36%.", "The integral of the spin density's size, which is 0.88 μB per atom, changes by −4.35% when squeezed and by +4.60% when stretched, so d ln m/d ln V is 2.24."]}, "run_times": {"this_property": ["r²SCAN relaxation in a fixed cell, 5 runs (8 atoms, 726 k-points, spin-polarised): from 12 s (2 steps) to 19 s (3 steps) on 16 vCPUs (Intel Xeon), summing to 72 s."]}}